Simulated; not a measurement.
{"formula": "Ca2CoPdO5", "space_group": "Cmc2_1", "property": "electric field gradients and quadrupole couplings", "method": {"name": "r²SCAN+U (U = 2.3 eV on Co)", "program": "dft", "known_error": "In our tests on 74 crystals, none a known magnet or with a U, 83 quadrupole couplings lay typically 10% from the measured ones, but small ones can be far off, and in four salts with nearly degenerate d orbitals Fe's Mössbauer splittings were mostly 1.6 to 3 times too large."}, "notes": ["The gradients are for atoms at rest. Vzz is the tensor's principal value of largest size. A coupling is the size of eQVzz/h, for the isotope's tabulated quadrupole moment Q (Stone, IAEA, INDC(NDS)-0833, 2021). A site's number counts its element's sites in the structure's order.", "The gradients are those of the magnetic state, whose order, uneven filling of the orbitals or slight distortion can give a site a gradient or an asymmetry that the structure's symmetry forbids. Where it makes a site's atoms differ, the largest is given. An NQR line leaves out the hyperfine field of that order, which would split it.", "The remaining notes are on the crystal's structure and ground state.", "In our tests on oxides, the gap in r²SCAN with a U missed measured ones by 0.5 eV on average, and was about as often too wide as too narrow.", "r²SCAN+U can choose the wrong magnetic order, or give one to a crystal that really has none."], "caution": "Some of these results are doubtful; see the notes after them.", "values": {"sites": {"Ca1": {"Vzz_1e21_V_per_m2": -4.68, "asymmetry": 0.99, "isotope": "43Ca", "quadrupole_coupling_size_MHz": 4.62, "highest_NQR_line_MHz": 0.885}, "Ca2": {"Vzz_1e21_V_per_m2": -3.03, "asymmetry": 0.2, "isotope": "43Ca", "quadrupole_coupling_size_MHz": 2.99, "highest_NQR_line_MHz": 0.638}, "Co": {"Vzz_1e21_V_per_m2": -3.19, "asymmetry": 0.87, "Vzz_axis": "at 56° to its shortest bond (to O)", "isotope": "59Co", "quadrupole_coupling_size_MHz": 32.4, "highest_NQR_line_MHz": 6.38}, "Pd": {"Vzz_1e21_V_per_m2": null}, "O1": {"Vzz_1e21_V_per_m2": 11.6, "asymmetry": 0.35, "isotope": "17O", "quadrupole_coupling_size_MHz": 7.19, "highest_NQR_line_MHz": 2.11}, "O2": {"Vzz_1e21_V_per_m2": -13.8, "asymmetry": 0.42, "isotope": "17O", "quadrupole_coupling_size_MHz": 8.55, "highest_NQR_line_MHz": 2.49}, "O3": {"Vzz_1e21_V_per_m2": -13.6, "asymmetry": 0.45, "isotope": "17O", "quadrupole_coupling_size_MHz": 8.43, "highest_NQR_line_MHz": 2.44}, "O4": {"Vzz_1e21_V_per_m2": 13.0, "asymmetry": 0.07, "isotope": "17O", "quadrupole_coupling_size_MHz": 8.07, "highest_NQR_line_MHz": 2.42}, "O5": {"Vzz_1e21_V_per_m2": 4.02, "asymmetry": 0.23, "isotope": "17O", "quadrupole_coupling_size_MHz": 2.49, "highest_NQR_line_MHz": 0.739}}}, "structure": {"cell": {"a": 3.183, "b": 13.846, "c": 9.478}, "sites": [["Ca", "4a", 0, 0.1113, 0], ["Ca", "4a", 0, 0.1248, 0.4039], ["Co", "4a", 0, 0.4777, 0.2236], ["Pd", "4a", 0, 0.2217, 0.6848], ["O", "4a", 0, 0.079, 0.6523], ["O", "4a", 0, 0.2749, 0.0485], ["O", "4a", 0, 0.2893, 0.32], ["O", "4a", 0, 0.3724, 0.6967], ["O", "4a", 0, 0.4979, 0.4232]], "relaxed_in": "r²SCAN+U (U = 2.3 eV on Co)", "starting_structure": "a calculated one from the Alexandria database"}, "ground_state": {"method": "r²SCAN+U", "program": "dft", "energy_above_hull_meV_per_atom": 76, "magnetic_order": "antiferromagnetic"}, "notes_on_the_results": {"notes": ["In 10²¹ V/m², Vzz comes out as −8.22 (asymmetry 0.06) at Pd. That isn't given as a value, since it's what is left of large parts that cancel, on which our codes have disagreed.", "By Löwdin's projections, Co's d orbitals hold 7.26 electrons, and dxy + dx²−y² − (dxz + dyz)/2 − dz² is +0.03, with z along the axis of Vzz. These counts move charge from anions to cations, so they compare only between sites with like neighbours, and to about 0.03 electron. A positive imbalance makes Vzz more positive, but uneven p orbitals, which aren't counted, often outweigh it.", "Where the asymmetry is near 1, Vzz's sign and axis say little.", "The remaining notes are on the crystal's structure and ground state.", "The crystal's relaxation moved far from the starting structure.", "The electrons with a U may settle in several states, and this is the lowest that a search found in this cell."]}, "run_times": {"this_property": ["r²SCAN+U single point with electric field gradients (36 atoms, 100 k-points, spin-polarised): 1.9 min on 16 vCPUs (AMD EPYC).", "r²SCAN+U single point (36 atoms, 100 k-points, spin-polarised): 2.3 min on 16 vCPUs (AMD EPYC).", "Together these used 66 vCPU-minutes."]}}